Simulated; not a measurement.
{"formula": "C20H26MnN4O12S2", "space_group": "P-1", "property": "refractive index and optical absorption", "method": {"name": "r²SCAN+rVV10 by independent particles, moved to HSE06's gap, without excitons, local fields, phonons or spin–orbit coupling", "program": "dft", "known_error": "We have no test on magnets, and in our tests on 54 other crystals with direct gaps over 1.2 eV, it missed the refractive index measured below the gap by 3% on average."}, "notes": ["The onsets share the error of HSE06's gap. In our tests on eight chalcogenides of divalent manganese, HSE06 missed the measured gap by 0.3 eV on average, and was about 1 eV too narrow in the one oxide.", "Coordinates of k are in the reciprocal axes of the conventional cell.", "The remaining notes are on the crystal's structure and ground state.", "Without a U, the gap in r²SCAN+rVV10 of a compound with moments on an open d shell can be several times too narrow.", "r²SCAN+rVV10 can choose the wrong magnetic order, or give one to a crystal that really has none."], "caution": "Some of these results are doubtful; see the notes after them.", "structure": {"cell": {"a": 6.768, "b": 9.286, "c": 9.921, "alpha": 74.83, "beta": 89.73, "gamma": 76.76}, "sites": [["N", "2i", 0.0319, 0.8006, 0.199], ["N", "2i", 0.4138, 0.3769, 0.8531], ["H", "2i", 0.0147, 0.0572, 0.6683], ["H", "2i", 0.0389, 0.2547, 0.4584], ["H", "2i", 0.072, 0.4206, 0.2907], ["H", "2i", 0.0835, 0.6355, 0.0897], ["H", "2i", 0.1004, 0.8387, 0.819], ["H", "2i", 0.2383, 0.0178, 0.4441], ["H", "2i", 0.3086, 0.8829, 0.8403], ["H", "2i", 0.3475, 0.603, 0.8606], ["H", "2i", 0.3709, 0.963, 0.5859], ["H", "2i", 0.3776, 0.3427, 0.9595], ["H", "2i", 0.4031, 0.7015, 0.6099], ["H", "2i", 0.4538, 0.7714, 0.4133], ["H", "2i", 0.4789, 0.1533, 0.8376], ["Mn", "1a", 0, 0, 0], ["C", "2i", 0.0004, 0.8265, 0.3251], ["C", "2i", 0.0081, 0.562, 0.4374], ["C", "2i", 0.0131, 0.287, 0.5554], ["C", "2i", 0.0474, 0.5343, 0.3065], ["C", "2i", 0.0562, 0.6553, 0.1919], ["C", "2i", 0.3922, 0.5271, 0.7939], ["C", "2i", 0.4258, 0.579, 0.6547], ["C", "2i", 0.4668, 0.272, 0.7811], ["C", "2i", 0.4821, 0.4735, 0.5751], ["C", "2i", 0.5019, 0.3173, 0.641], ["O", "2i", 0.1295, 0.1538, 0.2739], ["O", "2i", 0.194, 0.8479, 0.8901], ["O", "2i", 0.2439, 0.0869, 0.0601], ["O", "2i", 0.2798, 0.9337, 0.5283], ["O", "2i", 0.3024, 0.3166, 0.109], ["O", "2i", 0.4892, 0.0644, 0.2443], ["S", "2i", 0.2912, 0.1556, 0.1725]], "relaxed_in": "r²SCAN+rVV10", "starting_structure": "a measured one from the Crystallography Open Database"}, "values": {"refractive_index_at_long_wavelengths": 1.72, "electronic_permittivity": 2.97, "refractive_index_at_589_nm": 1.76, "refractive_index_at_589_nm_by_polarisation": {"at 14° from a": 1.55, "at 24° from b": 1.81, "at 38° from c": 1.91}, "birefringence_at_long_wavelengths": 0.321, "birefringence_at_589_nm": 0.361, "abbe_number": null, "onset_of_direct_absorption_at_1_per_μm_eV": 3.07, "onset_above_band_gap_eV": 0.68, "onset_of_direct_absorption_at_10_per_μm_eV": 5.31, "direct_absorption_at_589_nm_per_μm": 0, "efficiency_of_an_ideal_solar_cell_0.5_μm_thick_by_direct_absorption_percent": 2.8}, "ground_state": {"method": "r²SCAN+rVV10", "program": "dft", "energy_above_hull_meV_per_atom": 169, "magnetic_order": "ferromagnetic", "kind_of_order_is_decided_in_this_method": false}, "notes_on_the_results": {"notes": ["Every transition is moved up by 1.61 eV, which makes the least direct gap 2.40 eV, as in HSE06. That is also its band gap, to within 0.02 eV.", "The transition across r²SCAN+rVV10's least direct gap, at the zone-boundary point k = (0, 0, 0.5), is forbidden or nearly so: its Kane energy 2|p|²/m is under 0.01 eV. The first transition at that point whose mean Kane energy is 1 eV or more lies 3.01 eV higher.", "Direct absorption that is under 1 per μm, but can still matter in a thick piece, begins at the least direct gap of 2.40 eV.", "Some polarisation reaches 1 per μm at 2.43 eV, but from 3.22 to 3.71 eV none does, and only at 4.37 eV do they all. The first polarisation lies at 30° from c and the last at 23° from a, 51° apart. In between, the strongest absorption falls back to 0.00 per μm, at 2.81 eV.", "Up to 9 eV, the mean ε₂, smoothed, has 6 peaks, of which the lowest in energy and the most prominent are 0.53 at 4.7 eV, 6.6 at 5.6 eV, 2.5 at 6.9 eV and 2.5 at 7.5 eV.", "The mean index rises by 0.0345 from 656 to 486 nm, for an Abbe number of 22.1, which doesn't count, since the crystal absorbs at or near those wavelengths.", "Sunlight (AM1.5G) offers 7.6 mA/cm² above the band gap of 2.39 eV, of which a film 500 nm thick on a mirror, with no reflection at its front, absorbs 1.5. With only the radiative loss of a perfect absorber with that gap, a film's efficiency would be 2.8%. That is as uncertain as the absorption near the edge.", "The shift exceeds the gap that it corrects, so the strength of the absorption near the edge is uncertain. Where that absorption is strong, the index is uncertain too, even at long wavelengths. In a magnet one shift for all transitions is crude, and those within an ion's own shell, which colour many such crystals, are missing. Local fields would lower the index and the absorption most for light polarised perpendicular to its chains.", "A weaker band lies below the main absorption, and the onset at 1 per μm may be either's.", "The remaining notes are on the crystal's structure and ground state.", "The magnetic order is undecided, since the lowest states are too close to rank with confidence."]}, "run_times": {"this_property": ["HSE06 single point with band energies (65 atoms, 12 k-points, bands at 6 k-points, spin-polarised): 87 s on 16 vCPUs (AMD EPYC).", "r²SCAN+rVV10 single point with independent-particle optics, 2 runs (65 atoms, 72 k-points, spin-polarised): 2.7 min (1 k-point for the optics, 82 empty bands) and 56 min (153 empty bands) on 16 vCPUs (AMD EPYC).", "Together these used 16 vCPU-hours."]}}